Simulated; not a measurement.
{"material": "amorphous SiO₂/largely crystalline HfO₂ with an oxide layer of 50% Mo and 50% Pr", "family": "dipole layers between amorphous silica and largely crystalline hafnia", "design": {"dopant": "Pr", "codopant": "Mo", "share": 50}, "added_cations_1e14_per_cm2": {"Mo": 3.63, "Pr": 3.63}, "method": "Learned potentials made this structure. NEP89 quenched the two films, and PET-MAD relaxed them, and then, with every mass set to 25 u, melted the middle of the stack at 5000 K, held it at 3200 K for 4.5 ps, cooled it to 1400 K in 9 ps and then to 100 K, and relaxed it. r²SCAN in our DFT code at 500 eV (PAW, Γ point, dipole correction) then relaxed it for up to 12 steps, towards 0.12 eV/Å. Atoms tagged 0 stayed where the potentials put them, and those tagged 2 moved as one body. The undoped stacks' and crystalline oxides' values were calculated beforehand in our DFT code, with the same PAW files. A threshold shift is the vacuum step of a blank, which is the same stack with a layer of HfO₂, less this stack's. The learned potential is poor for open 4f shells, so it melted La in place of Pr, and only the DFT relaxation tells the two apart. There Pr is trivalent, with its 4f electrons held in the core, so their levels are left out of the gap.", "check_against_measurements": "This method missed its check: for six elements, differences between mean shifts were 0.32 V off, where 0.25 was allowed and predicting no change gives 0.44. That supports a large change's direction, and not its size. The other quantities are unchecked. No measured shift was compared for Mo. No measured shift was compared for Pr.", "limits": "There is no silicon channel, gate metal or fixed charge, and the layer was put at the interface by hand. The potentials have no explicit long-range electrostatics. PET-MAD's energies favour large dipoles more than r²SCAN's do, so it probably exaggerates differences between layers. The slab's free faces can set its gap. The melt's height is fixed by an assumed volume for each oxide, which the added thickness mostly repeats.", "note": "This is one small glass. Its step scatters from glass to glass by 0.6 to 1.2 V, depending on the layer, so only the mean of many is a prediction. A state's shares are as our DFT code divides it among the atoms, and another division would give other shares.", "caution": "Some of these results are doubtful; see the notes after them.", "zero_of_the_shifts": "The blank only adds HfO₂ to HfO₂, which should shift nothing, yet its vacuum step lies 0.26 ± 0.05 V from that of the stack with no layer, for an unknown cause. So the zero of these shifts is unsure by about that much, and those from the blank were mostly more negative than the measured ones.", "threshold_shift_of_all_cells_V": {"mean": -0.447, "standard_error": 0.077, "cells": 127, "mean_from_the_stack_with_no_layer": -0.185}, "r2SCAN": {"vacuum_step_hafnia_less_silica_eV": -0.048, "slab_gap_eV": 1.867, "highest_filled_state_shares": {"Si": 0.0, "O": 0.95, "Hf": 0.04, "Mo": 0.0, "Pr": 0.0}, "lowest_empty_state_shares": {"Si": 0.01, "O": 0.4, "Hf": 0.0, "Mo": 0.56, "Pr": 0.02}, "threshold_shift_V": -1.496, "largest_force_left_eV_per_angstrom": 0.884, "dopants": {"Mo": {"effective_coordination_number": 4.09, "oxygen_bond_angstrom": 1.8, "share_of_its_oxygens_on_Si": 0.17, "share_of_its_oxygens_on_Hf": 0.33}, "Pr": {"effective_coordination_number": 5.7, "oxygen_bond_angstrom": 2.407, "share_of_its_oxygens_on_Si": 0.18, "share_of_its_oxygens_on_Hf": 0.41}}, "Si_O_Si_bridges": 45, "oxygens_on_one_Si": 6, "O_O_bonds": 0}, "structure_from_the_learned_potentials": {"cell_angstrom": [10.5, 10.5, 30.0], "elements": "Si O Si Si Si O O O O Si O O Si O O O O O Si O O Si O O Si Si O Si O Si O O O O Si O O Si O Si O O O Si Si O Si Si Si O Si O O O Si O O O O O O O O Si O O O O O Si O O Hf O Hf O O O O O O Hf O O O Hf Hf O Hf O O Hf Hf Hf O O Hf O Hf O O Hf Hf Hf O Hf O O O Hf O O Hf Hf Hf O O O O O O Hf O O Hf O O O O O O O O O O Hf O O Hf Hf O O O O O O Mo O O O O O O O O O O O Mo Pr O O Pr O Mo Pr O Pr O Mo", "tags": "00001001110001000001110011011001110110111000011011000011100110111100100022121212221221212222211121112112212222112212212112211122222111111211111111111111111111111111111111", "positions_angstrom": [[8.664, 9.329, 6.234], [10.185, 8.838, 6.173], [7.684, 6.596, 6.087], [7.259, 2.282, 8.513], [7.869, 9.557, 12.853], [2.057, 10.131, 6.155], [5.978, 1.662, 7.719], [1.028, 6.073, 12.565], [1.124, 7.734, 14.759], [2.843, 2.425, 9.042], [9.453, 3.037, 5.24], [3.985, 9.291, 7.63], [4.941, 5.082, 6.26], [9.797, 10.111, 9.522], [10.035, 4.465, 7.489], [1.264, 8.725, 8.219], [8.048, 9.364, 7.754], [1.68, 3.224, 8.286], [7.469, 8.053, 8.554], [3.787, 10.055, 11.902], [3.526, 7.942, 10.083], [2.846, 8.867, 11.293], [6.226, 5.941, 5.744], [8.746, 0.332, 5.624], [5.308, 4.42, 9.216], [1.92, 6.92, 13.636], [8.416, 2.32, 7.398], [9.079, 0.704, 10.486], [4.2, 3.222, 9.272], [5.539, 1.998, 6.173], [4.389, 0.881, 5.903], [9.204, 5.786, 11.473], [10.402, 7.745, 10.371], [7.805, 1.359, 9.748], [3.386, 0.126, 6.944], [2.326, 2.17, 10.59], [0.675, 5.013, 9.958], [2.026, 5.938, 6.108], [8.66, 0.162, 11.948], [5.304, 10.34, 11.3], [6.787, 3.718, 9.074], [6.88, 1.986, 5.251], [7.811, 8.13, 5.486], [4.512, 8.522, 8.931], [0.859, 4.606, 8.403], [10.258, 1.747, 10.773], [1.016, 2.26, 11.599], [1.22, 8.806, 6.597], [0.223, 5.152, 11.521], [4.207, 1.526, 14.16], [9.922, 4.499, 5.86], [8.8, 5.603, 5.465], [1.813, 5.718, 7.708], [5.887, 7.891, 8.413], [9.006, 7.368, 11.137], [0.49, 3.68, 12.139], [6.361, 9.557, 12.22], [4.932, 5.23, 7.864], [3.539, 5.602, 5.642], [1.59, 9.633, 10.661], [1.781, 1.497, 12.845], [0.9, 5.006, 5.344], [5.233, 9.8, 9.805], [0.498, 9.045, 9.609], [7.848, 7.844, 10.105], [8.641, 8.149, 12.513], [4.967, 3.49, 5.949], [1.839, 7.519, 5.854], [2.68, 7.916, 12.546], [8.409, 1.913, 5.826], [7.998, 6.759, 7.702], [3.024, 1.074, 8.188], [6.209, 5.206, 23.234], [7.321, 3.456, 22.944], [4.771, 10.416, 20.669], [10.042, 10.454, 22.746], [0.683, 3.382, 19.078], [7.652, 1.707, 24.758], [8.399, 3.581, 19.0], [4.843, 1.704, 24.71], [10.041, 3.449, 22.742], [3.545, 10.454, 24.333], [5.86, 6.797, 19.128], [2.073, 10.453, 22.941], [7.322, 10.458, 22.944], [1.983, 8.699, 19.409], [0.957, 1.703, 23.223], [5.946, 5.183, 21.126], [0.959, 8.704, 23.225], [2.401, 8.705, 24.755], [2.4, 1.706, 24.749], [8.797, 3.454, 24.331], [0.959, 5.202, 23.224], [9.818, 3.448, 20.537], [8.687, 1.534, 20.407], [2.487, 1.054, 17.189], [6.21, 8.708, 23.232], [6.198, 7.244, 14.227], [9.705, 6.998, 20.581], [8.636, 5.234, 20.915], [4.793, 10.456, 22.75], [4.515, 6.946, 20.666], [1.967, 5.117, 19.299], [8.796, 10.456, 24.332], [7.654, 5.205, 24.76], [2.045, 1.729, 19.301], [10.095, 1.705, 24.702], [4.843, 5.205, 24.708], [2.071, 6.954, 22.942], [6.207, 1.707, 23.233], [8.677, 8.888, 20.215], [2.025, 8.623, 17.347], [3.546, 6.953, 24.334], [3.543, 3.454, 24.333], [9.935, 10.455, 20.661], [10.04, 6.953, 22.742], [4.843, 8.703, 24.705], [3.436, 1.668, 20.809], [2.4, 5.204, 24.754], [3.179, 6.131, 14.264], [5.971, 1.772, 21.043], [8.799, 6.954, 24.333], [7.653, 8.71, 24.759], [0.689, 1.736, 21.077], [4.519, 3.44, 20.617], [3.157, 6.93, 19.097], [4.792, 6.954, 22.749], [10.095, 5.202, 24.699], [4.792, 3.454, 22.75], [2.072, 3.456, 22.937], [10.095, 8.699, 24.701], [8.407, 6.766, 18.853], [0.633, 8.683, 21.114], [6.381, 10.456, 19.345], [3.17, 3.456, 19.02], [6.984, 8.505, 18.963], [0.651, 5.189, 20.988], [7.321, 6.957, 22.949], [7.121, 1.87, 19.136], [7.19, 5.176, 19.492], [8.106, 1.046, 17.383], [8.643, 5.999, 15.495], [9.78, 0.822, 15.3], [0.587, 7.05, 19.156], [7.546, 8.959, 17.074], [3.768, 3.619, 12.564], [8.568, 10.308, 16.176], [7.802, 9.848, 14.432], [3.763, 9.799, 15.583], [1.813, 5.611, 17.276], [5.928, 5.737, 16.608], [5.262, 5.351, 10.499], [5.899, 3.517, 19.1], [6.432, 4.622, 14.011], [5.235, 1.459, 11.526], [3.41, 5.18, 20.855], [5.952, 8.618, 21.053], [9.982, 9.267, 16.671], [4.139, 10.471, 17.202], [10.424, 6.878, 16.875], [3.406, 10.438, 19.089], [4.943, 8.908, 17.787], [4.899, 5.857, 12.625], [0.772, 10.465, 19.181], [6.902, 5.902, 15.152], [3.649, 6.996, 16.721], [5.358, 1.184, 17.205], [1.376, 10.195, 15.585], [3.427, 8.728, 20.879], [3.708, 1.904, 12.615]]}, "structure_after_r2SCAN": {"cell_angstrom": [10.5, 10.5, 30.0], "elements": "Si O Si Si Si O O O O Si O O Si O O O O O Si O O Si O O Si Si O Si O Si O O O O Si O O Si O Si O O O Si Si O Si Si Si O Si O O O Si O O O O O O O O Si O O O O O Si O O Hf O Hf O O O O O O Hf O O O Hf Hf O Hf O O Hf Hf Hf O O Hf O Hf O O Hf Hf Hf O Hf O O O Hf O O Hf Hf Hf O O O O O O Hf O O Hf O O O O O O O O O O Hf O O Hf Hf O O O O O O Mo O O O O O O O O O O O Mo Pr O O Pr O Mo Pr O Pr O Mo", "tags": "00001001110001000001110011011001110110111000011011000011100110111100100022121212221221212222211121112112212222112212212112211122222111111211111111111111111111111111111111", "positions_angstrom": [[8.664, 9.329, 6.234], [10.185, 8.838, 6.173], [7.684, 6.596, 6.087], [7.259, 2.282, 8.513], [7.748, 9.329, 12.781], [2.057, 10.131, 6.155], [5.978, 1.662, 7.719], [1.043, 6.029, 12.38], [1.157, 7.599, 14.494], [2.831, 2.417, 9.058], [9.453, 3.037, 5.24], [3.985, 9.291, 7.63], [4.941, 5.082, 6.26], [9.813, 10.059, 9.522], [10.035, 4.465, 7.489], [1.264, 8.725, 8.219], [8.048, 9.364, 7.754], [1.68, 3.224, 8.286], [7.469, 8.053, 8.554], [3.706, 9.954, 11.882], [3.488, 7.887, 9.983], [2.861, 8.693, 11.276], [6.226, 5.941, 5.744], [8.746, 0.332, 5.624], [5.296, 4.43, 9.237], [2.002, 6.733, 13.475], [8.416, 2.32, 7.398], [9.036, 0.604, 10.501], [4.183, 3.225, 9.311], [5.539, 1.998, 6.173], [4.389, 0.881, 5.903], [9.155, 5.641, 11.417], [10.307, 7.596, 10.227], [7.846, 1.368, 9.723], [3.386, 0.126, 6.944], [2.272, 2.084, 10.567], [0.644, 4.938, 9.941], [2.026, 5.938, 6.108], [8.431, -0.049, 11.83], [5.254, 10.185, 11.353], [6.773, 3.715, 9.061], [6.88, 1.986, 5.251], [7.811, 8.13, 5.486], [4.512, 8.522, 8.931], [0.859, 4.606, 8.403], [10.222, 1.559, 10.982], [1.028, 2.156, 11.648], [1.22, 8.806, 6.597], [0.183, 5.037, 11.484], [4.216, 1.603, 14.28], [9.922, 4.499, 5.86], [8.8, 5.603, 5.465], [1.813, 5.718, 7.708], [5.887, 7.891, 8.413], [8.966, 7.226, 11.079], [0.496, 3.596, 12.139], [6.224, 9.199, 12.176], [4.932, 5.23, 7.864], [3.539, 5.602, 5.642], [1.497, 9.376, 10.794], [1.841, 1.429, 12.88], [0.9, 5.006, 5.344], [5.194, 9.795, 9.809], [0.465, 8.94, 9.616], [7.8, 7.787, 10.099], [8.598, 7.953, 12.481], [4.967, 3.49, 5.949], [1.839, 7.519, 5.854], [2.948, 7.632, 12.451], [8.409, 1.913, 5.826], [7.998, 6.759, 7.702], [3.024, 1.074, 8.188], [6.399, 4.788, 22.831], [7.51, 3.039, 22.54], [4.952, 10.011, 20.266], [10.232, 10.036, 22.343], [0.856, 2.973, 18.687], [7.841, 1.29, 24.354], [8.579, 3.13, 18.622], [5.032, 1.286, 24.306], [10.231, 3.032, 22.338], [3.734, 10.036, 23.929], [5.99, 6.388, 18.611], [2.262, 10.035, 22.537], [7.512, 10.041, 22.541], [2.184, 8.315, 19.069], [1.147, 1.286, 22.82], [6.136, 4.807, 20.681], [1.149, 8.286, 22.822], [2.59, 8.287, 24.352], [2.589, 1.288, 24.346], [8.986, 3.036, 23.927], [1.148, 4.785, 22.821], [9.993, 3.04, 20.149], [8.877, 1.12, 20.07], [2.655, 0.741, 16.852], [6.399, 8.29, 22.829], [5.962, 6.628, 14.779], [9.878, 6.574, 20.2], [8.821, 4.821, 20.458], [4.983, 10.039, 22.346], [4.726, 6.51, 20.266], [2.133, 4.711, 18.913], [8.986, 10.038, 23.929], [7.843, 4.787, 24.356], [2.229, 1.331, 18.911], [10.284, 1.287, 24.299], [5.033, 4.787, 24.305], [2.261, 6.536, 22.538], [6.396, 1.289, 22.83], [8.873, 8.479, 19.841], [2.222, 8.224, 16.98], [3.735, 6.535, 23.93], [3.732, 3.036, 23.929], [10.132, 10.05, 20.278], [10.229, 6.535, 22.339], [5.032, 8.286, 24.302], [3.633, 1.242, 20.405], [2.59, 4.786, 24.351], [3.149, 5.83, 14.154], [6.157, 1.339, 20.67], [8.988, 6.536, 23.93], [7.842, 8.292, 24.356], [0.884, 1.322, 20.679], [4.69, 3.034, 20.236], [3.335, 6.535, 18.747], [4.981, 6.536, 22.346], [10.284, 4.784, 24.296], [4.981, 3.036, 22.347], [2.262, 3.038, 22.534], [10.284, 8.281, 24.298], [8.6, 6.389, 18.448], [0.834, 8.288, 20.726], [6.56, 10.038, 18.942], [3.35, 3.062, 18.637], [7.185, 8.082, 18.618], [0.829, 4.78, 20.596], [7.511, 6.54, 22.546], [7.306, 1.456, 18.824], [7.361, 4.741, 18.99], [8.336, 0.704, 17.089], [8.928, 5.807, 15.013], [9.82, 0.233, 14.745], [0.785, 6.659, 18.808], [7.734, 8.506, 16.706], [3.826, 3.521, 12.464], [8.7, 9.924, 15.935], [7.6, 9.605, 14.332], [3.845, 9.524, 15.144], [1.977, 5.244, 16.914], [6.89, 4.665, 16.684], [5.289, 5.364, 10.514], [6.059, 3.056, 18.745], [6.734, 4.291, 13.755], [5.306, 1.272, 11.698], [3.586, 4.772, 20.467], [6.162, 8.169, 20.617], [10.173, 9.015, 16.551], [4.313, 10.108, 16.777], [10.642, 6.639, 16.582], [3.6, 10.018, 18.675], [5.125, 8.556, 17.324], [4.994, 5.588, 12.733], [0.976, 10.059, 18.802], [7.234, 5.347, 15.1], [3.868, 6.664, 16.47], [5.543, 0.798, 16.757], [1.46, 9.924, 15.354], [3.641, 8.326, 20.504], [3.75, 1.811, 12.696]]}, "notes_on_the_results": {"known_limit": "Where our DFT code holds a lanthanide's 4f shell in the core, it uses pslibrary's PAW files with an added f projector. That projector was set by agreement with VASP, so a repeat in VASP isn't wholly independent. "}, "run_times": ["melt and quench of 2 cells with the learned potential PET-MAD, 64 runs (170 atoms): 4,188 to 8,327 s each on 4 vCPUs (AMD EPYC).", "r²SCAN relaxation in our DFT code, 128 runs (170 atoms): 178 to 1,289 s each on 16 vCPUs (AMD EPYC, Intel Xeon).", "HSE06 single point in our DFT code, 4 runs (170 atoms): 519 to 1,327 s each on 16 vCPUs (AMD EPYC, Intel Xeon)."]}